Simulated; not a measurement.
{"series": "Os adatoms on Si(100), with different endings", "what_changes": "the surface's ending", "about": "These values are gathered from the members' own records, and the series may have further members that aren't given here. A pair of members is compared in the methods that have both. The methods disagree on it if two put it in opposite orders, each by more than any stated margin, and it's otherwise too close to tell if one is within that margin. Signs are counted likewise. A percentage is null where the mean size is within the margin. Agreement between methods doesn't show that they're right.", "quantities": [{"quantity": "adsorption energy, in eV", "methods_and_checks": ["Plane-wave PAW in the DFT code. Sites and paths were searched on a learned potential that was corrected to each member's first method, and were converged in every semilocal one, while any hybrid's values are single points. An adsorption energy is from the clean slab and the free atom, and is negative where the atom binds. Against 26 measured adsorption energies of metal atoms, nearly all on metals, r²SCAN+rVV10's median error is 26% (0.53 eV; always guessing the measured median gives 15%), and it binds too strongly in 21. That misses our mark of 10%."], "members": [{"member": "Si(100)-(2×1), with one Cl on each dimer atom", "note": "Its own record lists a doubt, and the adatom is only metastable on the surface. A rearranged structure has an adsorption energy of -6.17 eV in r²SCAN+rVV10.", "r²SCAN+rVV10": -5.849, "rev-vdW-DF2": -6.008, "PBEsol": -6.964, "HSE06+D3(BJ)": -5.331}, {"member": "Si(100)-(2×1), with one H on each dimer atom", "note": "Its own record lists a doubt, and the adatom is only metastable on the surface. The search's lowest site opens no bond of the surface's caps. A separate start, with the atom inside one of the surface's bonds to H, gives no value, as it stuck in a high minimum in r²SCAN+rVV10, from which rev-vdW-DF2 relaxed on to a lower structure or spin.", "r²SCAN+rVV10": -5.774, "rev-vdW-DF2": -5.978, "PBEsol": -6.819, "HSE06+D3(BJ)": -5.391}, {"member": "Si(100)-(2×1), with one OH and one H on each dimer, and every OH on the same side of the row", "note": "Its own record lists a doubt, and the adatom is only metastable on the surface. A rearranged structure has an adsorption energy of -7.08 eV in r²SCAN+rVV10. Its lowest site has opened a bond of the surface's caps.", "r²SCAN+rVV10": -6.565, "rev-vdW-DF2": -6.658, "PBEsol": -7.528, "HSE06+D3(BJ)": -5.969}, {"member": "bare Si(100), with buckled dimers (p(2×2))", "note": "Its own record lists a doubt, and the adatom is only metastable on the surface. A rearranged structure has an adsorption energy of -8.82 eV in r²SCAN+rVV10.", "r²SCAN+rVV10": -6.598, "PBEsol": -7.758, "HSE06+D3(BJ)": -5.973}], "agreement": {"margin": 0.02, "all methods": {"on_each_member's_sign": {"agree": 4, "disagree": 0}, "on_each_pair's_order": {"agree": 4, "disagree": 1, "too_close_to_tell": 1}}, "PBEsol against r²SCAN+rVV10": {"on_each_member's_sign": {"agree": 4, "disagree": 0}, "on_each_pair's_order": {"agree": 6, "disagree": 0}, "mean_difference": -1.07, "mean_absolute_difference_as_percent_of_the_mean_size": 17.3, "mean_absolute_difference_in_changes_between_members_as_percent_of_their_mean_size": 20.7}, "HSE06+D3(BJ) against r²SCAN+rVV10": {"on_each_member's_sign": {"agree": 4, "disagree": 0}, "on_each_pair's_order": {"agree": 4, "disagree": 1, "too_close_to_tell": 1}, "mean_difference": 0.53, "mean_absolute_difference_as_percent_of_the_mean_size": 8.6, "mean_absolute_difference_in_changes_between_members_as_percent_of_their_mean_size": 25.2}, "rev-vdW-DF2 against r²SCAN+rVV10": {"on_each_member's_sign": {"agree": 3, "disagree": 0}, "on_each_pair's_order": {"agree": 3, "disagree": 0}, "mean_difference": -0.152, "mean_absolute_difference_as_percent_of_the_mean_size": 2.5, "mean_absolute_difference_in_changes_between_members_as_percent_of_their_mean_size": 14.0}}}]}